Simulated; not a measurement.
{"formula": "RbURuO6", "space_group": "Imma", "property": "magnetic ordering temperature, exchange couplings and magnons", "method": {"name": "r²SCAN linear response, with a classical Monte Carlo", "program": "The DFT code and UppASD 6.0.2", "known_error": "On insulators it came within a fifth of the measured ordering temperature for 10 of 16 in our first test, but within a quarter for only 3 of 11 in a second, where it gave 0.5 to 5 times the measured one."}, "notes": ["These values belong to the calculated collinear order, which may well not be the real one, and another order would have others.", "The spins are turned slightly, with all the electrons free to relax, and the energy is mapped on E = −Σ J e·e over pairs of unit vectors, so a positive J favours parallel spins.", "The response is on a k-mesh of 105 points, with 192 empty bands and a smearing of 0.05 eV.", "The model leaves out anisotropy, which can hold a collinear order against a small gain.", "The Curie–Weiss temperature is much rougher than an ordering temperature, and can have the wrong sign where couplings compete.", "A coupling's neighbours are the number of such pairs that an atom of its first site has, on average.", "With the same couplings, quantum spins S would have mean-field and Curie–Weiss temperatures (S + 1)/S times as large as these classical ones.", "The values leave out spin–orbit coupling.", "The remaining notes are on the crystal's structure and ground state.", "The magnetic orders were compared without spin–orbit coupling, which is strong on Ru, and can change which is lowest.", "r²SCAN can choose the wrong magnetic order, or give one to a crystal that really has none."], "caution": "Some of these results are doubtful; see the notes after them.", "values": {"neel_temperature_K": null, "mean_field_temperature_K": null, "curie_weiss_temperature_K": -493, "model_keeps_the_order": false, "magnon_bandwidth_meV": null, "mean_spins_with_what_they_induce_μB": {"Ru": 2.46}, "chief_couplings": [{"pair": "Ru–Ru", "distance_Å": 3.61, "neighbours": 2, "spins": "opposed", "J_meV": -67.5}, {"pair": "Ru–Ru", "distance_Å": 7.23, "neighbours": 2, "spins": "parallel", "J_meV": 5.7}, {"pair": "Ru–Ru", "distance_Å": 7.48, "neighbours": 4, "spins": "parallel", "J_meV": 0.49}, {"pair": "Ru–Ru", "distance_Å": 7.48, "neighbours": 4, "spins": "parallel", "J_meV": 0.18}, {"pair": "Ru–Ru", "distance_Å": 7.82, "neighbours": 2, "spins": "parallel", "J_meV": -1.6}]}, "structure": {"cell": {"a": 7.229, "b": 7.818, "c": 10.518}, "sites": [["Rb", "4e", 0, 0.25, 0.5974], ["U", "4a", 0, 0, 0], ["Ru", "4c", 0.25, 0.25, 0.25], ["O", "4e", 0, 0.25, 0.2962], ["O", "4e", 0, 0.25, 0.9211], ["O", "16j", 0.2054, 0.0732, 0.1232]], "relaxed_in": "r²SCAN", "starting_structure": "a calculated one from the Alexandria database"}, "ground_state": {"method": "r²SCAN", "program": "dft", "energy_above_hull_meV_per_atom": 25, "magnetic_order": "antiferromagnetic"}, "notes_on_the_results": {"notes": ["In this calculation it is an insulator.", "All of one atom's couplings add up to: Ru +149 meV. In such a sum each counts as positive where it favours this order. The model fades them out between 7 and 14 Å, and each sum is of the faded ones, though the chief couplings are given whole. In the model, parallel spins lie 138 meV per spin above this order, with the structure held.", "Cooled in UppASD, the model ends in a spiral or canted state, 1.0 meV per spin below this order. That gain is 1.4% of the cooled state's energy. In that state the Ru–Ru pairs at 7.48 Å that are parallel in this order have a mean cosine of +0.31, and the Ru–Ru pairs at 7.82 Å that are parallel in this order have a mean cosine of −0.81.", "In a classical Monte Carlo (UppASD) the cooled state orders at 107 K, against 586 K in mean field. Since that state isn't the collinear order that was calculated, neither of its temperatures is given as a value. Its couplings of over a twentieth of the strongest join the spins only into chains. The Monte Carlo's figure then rests on what little holds the order together, and on the shape of the sample that was simulated, so it isn't given as a value. Whether and where the real crystal orders would also depend on quantum fluctuations and on the anisotropy, which is left out.", "The remaining notes are on the crystal's structure and ground state.", "Without a U, the gap in r²SCAN of a compound with moments on an open d shell can be several times too narrow."]}, "run_times": {"this_property": ["r²SCAN single point (18 atoms, 48 k-points, spin-polarised, light settings): 33 s on 4 vCPUs (Intel Xeon).", "r²SCAN single point with exchange couplings (18 atoms, 105 k-points, spin-polarised): 10 min on 16 vCPUs (Intel Xeon).", "UppASD, classical Heisenberg Monte Carlo temperature scan with the model's ground state (2 spins and 82 couplings per cell, supercells of some thousands of spins): 36 s on 16 vCPUs (AMD EPYC).", "Together these used 2.9 vCPU-hours."]}}